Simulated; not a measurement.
{"formula": "Ba2NbSbO6", "space_group": "Pmmn", "property": "infrared spectrum", "method": {"name": "r²SCAN, from the harmonic vibrations at Γ and the Born charges", "program": "dft", "known_error": "In our tests of r²SCAN on 200 measured infrared and Raman lines of 41 crystals, half of the frequencies were within 1.6% and nine in ten within 7%, soft ones worst, but no intensity was compared with a measurement."}, "notes": ["By symmetry, the optical modes are 10Ag + 4B1g + 8B2g + 8B3g, seen in Raman spectra alone; 9B1u + 7B2u + 7B3u, seen in infrared spectra alone; and 4Au, seen in neither.", "Only a few kinds of bond are examined in naming a mode's motion, so it may also stretch others.", "The lines are at their harmonic, transverse frequencies, and a negative one is imaginary. Stability away from Γ wasn't calculated. Intensities are areas, averaged over directions and for a mole of the formula as it's written. A relative one has the largest as 100, and is null where symmetry forbids the line. Brackets give the direction of the field that is absorbed. Only the main shares of the kinetic energy are given.", "The values leave out spin–orbit coupling.", "The remaining notes are on the crystal's structure and ground state.", "The gap in r²SCAN is typically 20 to 30% too narrow, by our tests."], "caution": "Some of these results are doubtful; see the notes after them.", "values": {"infrared_active_lines": 23, "strongest_line_cm-1": null, "as_calculated_for_the_unstable_structure": {"strongest_line_cm-1": 521, "its_intensity_km_per_mol": 2586, "total_intensity_km_per_mol": 13290, "highest_polar_longitudinal_frequency_cm-1": 809, "lines": [{"frequency_cm-1": -101, "symmetry": "B2g", "relative_intensity": null, "raman_active": true, "kinetic_energy": "O 95%"}, {"frequency_cm-1": -89, "symmetry": "B1g", "relative_intensity": null, "raman_active": true, "kinetic_energy": "O 99%"}, {"frequency_cm-1": -69, "symmetry": "B3u (∥ a)", "relative_intensity": 0, "raman_active": false, "kinetic_energy": "O 96%"}, {"frequency_cm-1": -35, "symmetry": "B3g", "relative_intensity": null, "raman_active": true, "kinetic_energy": "O 49%, Ba 47%"}, {"frequency_cm-1": 12, "symmetry": "B2u (∥ b)", "relative_intensity": 28, "raman_active": false, "kinetic_energy": "Ba 49%, O 33%, Sb 16%"}, {"frequency_cm-1": 60, "symmetry": "B3g", "relative_intensity": null, "raman_active": true, "kinetic_energy": "Sb 77%"}, {"frequency_cm-1": 62, "symmetry": "Au", "relative_intensity": null, "raman_active": false, "kinetic_energy": "Ba 89%"}, {"frequency_cm-1": 64, "symmetry": "B2g", "relative_intensity": null, "raman_active": true, "kinetic_energy": "Ba 85%"}, {"frequency_cm-1": 78, "symmetry": "Ag", "relative_intensity": null, "raman_active": true, "kinetic_energy": "Ba 90%"}, {"frequency_cm-1": 82, "symmetry": "B3g", "relative_intensity": null, "raman_active": true, "kinetic_energy": "Ba 87%"}, {"frequency_cm-1": 85, "symmetry": "B1g", "relative_intensity": null, "raman_active": true, "kinetic_energy": "Ba 98%"}, {"frequency_cm-1": 87, "symmetry": "B3u (∥ a)", "relative_intensity": 20, "raman_active": false, "kinetic_energy": "Ba 47%, O 34%"}, {"frequency_cm-1": 91, "symmetry": "B1u (∥ c)", "relative_intensity": 9, "raman_active": false, "kinetic_energy": "Ba 57%, O 22%"}, {"frequency_cm-1": 93, "symmetry": "Ag", "relative_intensity": null, "raman_active": true, "kinetic_energy": "Nb 34%, Ba 28%, O 23%"}, {"frequency_cm-1": 98, "symmetry": "B2u (∥ b)", "relative_intensity": 51, "raman_active": false, "kinetic_energy": "Ba 57%, O 38%"}, {"frequency_cm-1": 100, "symmetry": "Ag", "relative_intensity": null, "raman_active": true, "kinetic_energy": "Ba 68%, O 16%"}, {"frequency_cm-1": 103, "symmetry": "B2u (∥ b)", "relative_intensity": 5, "raman_active": false, "kinetic_energy": "Sb 48%, Ba 44%"}, {"frequency_cm-1": 113, "symmetry": "B2g", "relative_intensity": null, "raman_active": true, "kinetic_energy": "Sb 39%, O 34%, Nb 26%"}, {"frequency_cm-1": 118, "symmetry": "B3g", "relative_intensity": null, "raman_active": true, "kinetic_energy": "Ba 48%, O 39%"}, {"frequency_cm-1": 124, "symmetry": "Au", "relative_intensity": null, "raman_active": false, "kinetic_energy": "O 89%"}, {"frequency_cm-1": 126, "symmetry": "B1u (∥ c)", "relative_intensity": 0, "raman_active": false, "kinetic_energy": "Ba 89%"}, {"frequency_cm-1": 148, "symmetry": "B2u (∥ b)", "relative_intensity": 54, "raman_active": false, "kinetic_energy": "O 91%"}, {"frequency_cm-1": 153, "symmetry": "B3g", "relative_intensity": null, "raman_active": true, "kinetic_energy": "O 52%, Nb 42%"}, {"frequency_cm-1": 158, "symmetry": "B3u (∥ a)", "relative_intensity": 0, "raman_active": false, "kinetic_energy": "O 83%"}, {"frequency_cm-1": 161, "symmetry": "B2g", "relative_intensity": null, "raman_active": true, "kinetic_energy": "O 62%, Nb 23%"}, {"frequency_cm-1": 188, "symmetry": "B2g", "relative_intensity": null, "raman_active": true, "kinetic_energy": "O 60%, Sb 35%"}, {"frequency_cm-1": 189, "symmetry": "Ag", "relative_intensity": null, "raman_active": true, "kinetic_energy": "Sb 49%, O 23%, Nb 17%"}, {"frequency_cm-1": 207, "symmetry": "B3u (∥ a)", "relative_intensity": 0, "raman_active": false, "kinetic_energy": "Sb 37%, O 35%, Nb 28%"}, {"frequency_cm-1": 219, "symmetry": "B1u (∥ c)", "relative_intensity": 4, "raman_active": false, "kinetic_energy": "O 58%, Sb 34%"}, {"frequency_cm-1": 224, "symmetry": "B1g", "relative_intensity": null, "raman_active": true, "kinetic_energy": "O 100%"}, {"frequency_cm-1": 224, "symmetry": "B1u (∥ c)", "relative_intensity": 0, "raman_active": false, "kinetic_energy": "O 45%, Nb 31%, Sb 24%"}, {"frequency_cm-1": 248, "symmetry": "B3u (∥ a)", "relative_intensity": 25, "raman_active": false, "kinetic_energy": "O 58%, Nb 33%"}, {"frequency_cm-1": 257, "symmetry": "Ag", "relative_intensity": null, "raman_active": true, "kinetic_energy": "O 78%"}, {"frequency_cm-1": 268, "symmetry": "Au", "relative_intensity": null, "raman_active": false, "kinetic_energy": "O 100%"}, {"frequency_cm-1": 291, "symmetry": "B2g", "relative_intensity": null, "raman_active": true, "kinetic_energy": "O 67%, Nb 28%"}, {"frequency_cm-1": 303, "symmetry": "B2u (∥ b)", "relative_intensity": 10, "raman_active": false, "kinetic_energy": "Nb 49%, O 44%"}, {"frequency_cm-1": 304, "symmetry": "Au", "relative_intensity": null, "raman_active": false, "kinetic_energy": "O 100%"}, {"frequency_cm-1": 305, "symmetry": "Ag", "relative_intensity": null, "raman_active": true, "kinetic_energy": "O 93%"}, {"frequency_cm-1": 313, "symmetry": "B3g", "relative_intensity": null, "raman_active": true, "kinetic_energy": "O 68%, Nb 28%"}, {"frequency_cm-1": 332, "symmetry": "B2u (∥ b)", "relative_intensity": 9, "raman_active": false, "kinetic_energy": "O 84%"}, {"frequency_cm-1": 337, "symmetry": "B1u (∥ c)", "relative_intensity": 29, "raman_active": false, "kinetic_energy": "O 73%, Nb 27%"}, {"frequency_cm-1": 353, "symmetry": "Ag", "relative_intensity": null, "raman_active": true, "kinetic_energy": "O 85%"}, {"frequency_cm-1": 374, "symmetry": "B1g", "relative_intensity": null, "raman_active": true, "kinetic_energy": "O 99%"}, {"frequency_cm-1": 377, "symmetry": "B1u (∥ c)", "relative_intensity": 2, "raman_active": false, "kinetic_energy": "O 98%"}, {"frequency_cm-1": 381, "symmetry": "B3g", "relative_intensity": null, "raman_active": true, "kinetic_energy": "O 90%"}, {"frequency_cm-1": 456, "symmetry": "B2u (∥ b)", "relative_intensity": 72, "raman_active": false, "kinetic_energy": "O 90%", "motion": "stretches Nb–O"}, {"frequency_cm-1": 468, "symmetry": "B3g", "relative_intensity": null, "raman_active": true, "kinetic_energy": "O 80%, Nb 15%", "motion": "stretches Nb–O"}, {"frequency_cm-1": 521, "symmetry": "B3u (∥ a)", "relative_intensity": 100, "raman_active": false, "kinetic_energy": "O 92%", "motion": "stretches Sb–O"}, {"frequency_cm-1": 521, "symmetry": "B2g", "relative_intensity": null, "raman_active": true, "kinetic_energy": "O 91%", "motion": "stretches Sb–O"}, {"frequency_cm-1": 557, "symmetry": "Ag", "relative_intensity": null, "raman_active": true, "kinetic_energy": "O 94%", "motion": "stretches Sb–O"}, {"frequency_cm-1": 587, "symmetry": "B1u (∥ c)", "relative_intensity": 67, "raman_active": false, "kinetic_energy": "O 93%", "motion": "stretches Sb–O"}, {"frequency_cm-1": 623, "symmetry": "Ag", "relative_intensity": null, "raman_active": true, "kinetic_energy": "O 90%", "motion": "stretches Nb–O and Sb–O"}, {"frequency_cm-1": 656, "symmetry": "B3u (∥ a)", "relative_intensity": 22, "raman_active": false, "kinetic_energy": "O 85%", "motion": "stretches Nb–O"}, {"frequency_cm-1": 659, "symmetry": "B2g", "relative_intensity": null, "raman_active": true, "kinetic_energy": "O 85%", "motion": "stretches Nb–O"}, {"frequency_cm-1": 687, "symmetry": "B1u (∥ c)", "relative_intensity": 0, "raman_active": false, "kinetic_energy": "O 98%", "motion": "stretches Sb–O and Nb–O"}, {"frequency_cm-1": 800, "symmetry": "B1u (∥ c)", "relative_intensity": 4, "raman_active": false, "kinetic_energy": "O 96%", "motion": "stretches Nb–O"}, {"frequency_cm-1": 802, "symmetry": "Ag", "relative_intensity": null, "raman_active": true, "kinetic_energy": "O 97%", "motion": "stretches Nb–O"}]}}, "structure": {"origin_choice": 2, "cell": {"a": 6.048, "b": 8.28, "c": 6.477}, "sites": [["Ba", "4e", 0.25, 0.5066, 0.2396], ["Nb", "2a", 0.25, 0.25, 0.769], ["Sb", "2b", 0.25, 0.75, 0.7797], ["O", "4e", 0.25, 0.0149, 0.8211], ["O", "4f", 0.0164, 0.25, 0.5835], ["O", "4f", 0.5004, 0.25, 0.0215]], "relaxed_in": "r²SCAN", "starting_structure": "a calculated one from the Alexandria database"}, "ground_state": {"method": "r²SCAN", "program": "dft", "energy_above_hull_meV_per_atom": 90, "magnetic_order": "none"}, "notes_on_the_results": {"notes": ["No line or strength counts as a value, since the structure is unstable.", "The Born charges, as means over directions and each element's atoms, are 2.78 for Ba, 6.61 for Nb, 4.16 for Sb and −2.72 for O. A line's dipole needn't follow from the mean Born charges, since their principal values run from 5.21 to 7.54 for Nb, from 3.36 to 5.52 for Sb and from −5.96 to −1.47 for O.", "An imaginary frequency means that in r²SCAN the crystal would distort along that vibration. Moving the atoms along the vibration at 101i cm⁻¹ would lower the space group to P2_1/m."]}, "run_times": {"this_property": ["r²SCAN DFPT Γ-point phonons, permittivity and Born charges with their ground state (20 atoms, 54 k-points, further k-points of its own for the field's response): 1.7 min on 16 vCPUs (Intel Xeon)."]}}